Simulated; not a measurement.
{"formula": "Cs2PtF6", "space_group": "Fm-3m", "property": "elastic stiffness", "method": {"name": "r²SCAN, from the stresses under strains of about 1% with the atoms relaxed, at 0 K", "program": "dft", "known_error": "In our tests of r²SCAN on semiconductors and insulators without moments, the bulk modulus was typically 6% from the measured one (167 crystals), and the shear modulus 4%, mostly too high (57)."}, "notes": ["The constants are the independent ones, in Voigt's notation.", "The first three moduli are a polycrystal's, as Hill's means of Reuss's and Voigt's bounds, and they give the sound speeds and the Debye temperature. The hydrostatic bulk modulus is a single crystal's, in the limit of zero pressure. The minimum conductivity is Cahill's estimate of what vibrations alone would carry in the same solid fully disordered, at high temperature, and isn't the crystal's.", "An elastically stable crystal can still have unstable vibrations.", "The values leave out spin–orbit coupling.", "The remaining notes are on the crystal's structure and ground state.", "In our tests on compounds of Rh, Ir, Pd, Pt or Au with oxygen or a halogen, the gap in r²SCAN was typically 30 to 50% narrower than HSE06's, which may itself be too wide.", "With spin–orbit coupling a gap in r²SCAN is usually too narrow, so it needn't be nearer the real one than the gap without."], "values": {"bulk_modulus_GPa": 17.2, "shear_modulus_GPa": 7.3, "young_modulus_GPa": 19.2, "poisson_ratio": 0.31, "elastically_stable": true, "elastic_constants_GPa": {"C11": 26.9, "C12": 12.4, "C44": 7.3}, "density_g_per_cm3": 5.18, "hydrostatic_bulk_modulus_GPa": 17.2, "bulk_modulus_bounds_GPa": [17.2, 17.2], "shear_modulus_bounds_GPa": [7.3, 7.3], "universal_anisotropy_index": 0.0, "bulk_over_shear_modulus": 2.36, "young_moduli_along_x_y_z_GPa": [19.1, 19.1, 19.1], "linear_compressibilities_along_x_y_z_per_TPa": [19.3, 19.3, 19.3], "longitudinal_sound_speed_km_per_s": 2.28, "transverse_sound_speed_km_per_s": 1.19, "mean_sound_speed_km_per_s": 1.33, "debye_temperature_K": 145, "minimum_lattice_thermal_conductivity_W_per_m_K": 0.35}, "structure": {"cell": {"a": 9.033}, "sites": [["Cs", "8c", 0.25, 0.25, 0.25], ["Pt", "4a", 0, 0, 0], ["F", "24e", 0.2157, 0, 0]], "relaxed_in": "r²SCAN", "starting_structure": "a calculated one from the Materials Project"}, "ground_state": {"method": "r²SCAN", "program": "dft", "energy_above_hull_meV_per_atom": 0, "magnetic_order": "none"}, "run_times": {"this_property": ["r²SCAN relaxation in a fixed cell for the elastic constants, 3 runs (9 atoms, 5×5×5 k-mesh): from 8 s (2 steps) to 17 s (4 steps) on 4 vCPUs (AMD EPYC), summing to 39 s."]}}